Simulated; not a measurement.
{"formula": "Nb2Pd8Ge", "space_group": "Immm", "property": "orbital make-up of the electronic states", "method": {"name": "r²SCAN, with Löwdin's projections of the states", "program": "our DFT code", "known_error": "In our tests on 61 crystals, our DFT code and VASP agreed within 0.05 eV on a centre and 1 point on a share nine times in ten, but another choice of orbitals often changes a share by 10 to 60% of itself, and typically moves a centre by 0.1 eV, or by 0.3 for an early metal's d and 0.7 for a metal's p."}, "notes": ["Our DFT code projects the states on free atoms' orbitals, made orthogonal by Löwdin's method, and our own script averages over energy, so counts and shares are approximate.", "A shell's centre is the mean energy of the middle 80% of its filled states, over all its element's atoms, and its marks are the means around their 10% and 90% points. Its count includes its share of the bonds, so a formally empty shell has one too.", "Energies are from the Fermi level, and states are counted down to −12 eV, or −17 for Nb 4d, Ge 4s and Ge 4p. A shell may have gaps between its marks, so its centre is a mean and needn't be a level. Weight in a distant band can pull a mark far out, and the centre too.", "Densities of states are of both spins, and are converged to about 5%, except beside narrow peaks and in dips. Those at the Fermi level are averaged over about 0.1 eV, so beside a steep edge they take in its tail.", "The rest of the states lies in shells that aren't named, such as most elements' outer s, or in no orbital, as between the atoms. Most metals' empty p shells aren't projected on, so their neighbours' counts and shares take in part of that weight."], "values": {"filled_shells": {"Nb 4d": {"electrons_per_atom": 4.0, "centre_eV": -3.09, "lower_mark_eV": -5.6, "upper_mark_eV": -0.5}, "Pd 4d": {"electrons_per_atom": 9.2, "centre_eV": -3.61, "lower_mark_eV": -5.5, "upper_mark_eV": -1.8}, "Ge 4s": {"electrons_per_atom": 1.4, "centre_eV": -9.93, "lower_mark_eV": -10.8, "upper_mark_eV": -3.3}, "Ge 4p": {"electrons_per_atom": 2.8, "centre_eV": -4.41, "lower_mark_eV": -6.4, "upper_mark_eV": -1.1}}, "states_at_the_fermi_level_per_eV_per_atom": 0.42, "mean_states_per_eV_per_atom_in_ranges_from_the_fermi_level": {"−1.5 to 0 eV": 0.53, "−0.3 to 0 eV": 0.39, "0 to 0.3 eV": 0.43, "0 to 1.5 eV": 0.78}, "shares_at_the_fermi_level_percent": {"Nb 4d": 49, "Pd 4d": 28, "Ge 4p": 2, "the rest": 20}, "states_at_the_fermi_level_per_eV_per_atom_of_its_element": {"Nb 4d": 1.11, "Pd 4d": 0.16, "Ge 4s": 0.021, "Ge 4p": 0.11}}, "structure": {"cell": {"a": 4.562, "b": 5.629, "c": 13.437}, "sites": [["Nb", "4i", 0, 0, 0.1903], ["Pd", "4g", 0, 0.2456, 0], ["Pd", "4j", 0.5, 0, 0.3131], ["Pd", "8l", 0, 0.2632, 0.3632], ["Ge", "2c", 0.5, 0.5, 0]], "relaxed_in": "r²SCAN", "starting_structure": "a calculated one from the Alexandria database"}, "ground_state": {"method": "r²SCAN", "program": "our DFT code", "energy_above_hull_meV_per_atom": 78, "magnetic_order": "none"}, "notes_on_the_results": {"notes": ["Within 1.5 eV of the Fermi level the density of states, per eV and atom and averaged over about 0.1 eV, is highest (1.36) at the lower end of that range. Within 1.5 eV of the Fermi level it is lowest (0.24) at −0.60 eV."]}, "run_times": {"this_property": ["Our DFT code, r²SCAN single point with density of states (11 atoms, 8×8×8 k-mesh, 15×15×15 k-mesh for the density of states): 45 s on 16 vCPUs (AMD EPYC)."]}}